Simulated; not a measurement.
{"formula": "BaPd2SnBi", "space_group": "P2_1/m", "property": "Mössbauer parameters", "of": {"nucleus": "119Sn"}, "method": {"name": "r²SCAN+rVV10", "program": "dft", "known_error": "In our tests its isomer shifts missed 27 measured ones by 0.12 mm/s on average, and its splittings were typically a quarter off, and too large for tin(II)."}, "notes": ["The parameters are for atoms at rest. Velocities are for the γ ray of 23.87 keV. The splitting has the sign of eQVzz, for the excited level's tabulated quadrupole moment Q of −132 mb (Stone, IAEA, INDC(NDS)-0833, 2021).", "The isomer shift is against CaSnO₃ or SnO₂, from the density at the nucleus by a straight line that is fitted to the measured shifts of 27 sites. How well it ranks similar crystals hasn't been tested.", "Spin–orbit coupling is left out, which can move the gradients at and beside Sn and Bi. In our tests it moved some heavy elements' by next to nothing, and Bi's in Bi₂Se₃ by over half."], "values": {"sites": {"Sn": {"isomer_shift_mm_per_s": 1.87, "quadrupole_splitting_mm_per_s": 0.74, "Vzz_1e21_V_per_m2": -8.74, "asymmetry": 0.34, "Vzz_axis": "at 36° to its shortest bond (to Pd)"}}}, "structure": {"cell": {"a": 4.945, "b": 4.829, "c": 10.521, "beta": 92.65}, "sites": [["Ba", "2e", 0.2349, 0.25, 0.2438], ["Pd", "2e", 0.2651, 0.25, 0.6399], ["Pd", "2e", 0.8138, 0.25, 0.0019], ["Sn", "2e", 0.2989, 0.25, 0.8972], ["Bi", "2e", 0.7525, 0.25, 0.5005]], "relaxed_in": "r²SCAN+rVV10", "starting_structure": "a calculated one from the Open Quantum Materials Database"}, "ground_state": {"method": "r²SCAN+rVV10", "program": "dft", "energy_above_hull_meV_per_atom": 33, "magnetic_order": "none"}, "notes_on_the_results": {"notes": ["By Löwdin's projections, Sn's valence shell holds 1.40 s and 2.74 p electrons, of which the p orbital along the axis of Vzz holds 0.99 electrons, and the two across it 0.88 each on average. These counts move charge from anions to cations, so they compare only between sites with like neighbours, and to about 0.03 electron. In our tests an imbalance of under 0.2 electron followed the gradient poorly. In a few test crystals an s electron was worth about +3.6 mm/s of shift, and a p electron −0.4."]}, "run_times": {"this_property": ["r²SCAN+rVV10 single point with electric field gradients, 2 runs (10 atoms): 27 s (756 k-points) and 54 s (1,584 k-points) on 16 vCPUs (AMD EPYC).", "r²SCAN+rVV10 single point (10 atoms, 360 k-points): 25 s on 16 vCPUs (AMD EPYC).", "Together these used 28 vCPU-minutes."]}}